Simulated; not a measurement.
{"formula": "RbNaPbCl6", "space_group": "P312", "property": "Bader charges", "method": {"name": "r²SCAN+rVV10, with Bader's analysis of the density", "program": "our DFT code", "known_error": "In our tests on over 100 crystals, our DFT code's and VASP's mean charges of an element differed by 0.01 e in the median, and by about 0.3 e at most, in perchlorates, where our DFT code's match a calculation with all the electrons."}, "notes": ["A Bader charge is not an oxidation state: in a salt it's usually smaller, and in an alloy it also counts how the atoms share the space.", "Our own script averages the atoms' charges, and gives any maximum of the density on a bond between two like atoms of a non-metal or metalloid to those atoms.", "The values leave out spin–orbit coupling.", "The remaining notes are on the crystal's structure and ground state.", "The gap of a halide in r²SCAN+rVV10 is typically 25 to 35% too narrow, by our tests."], "values": {"mean_charges_e": {"Rb": 0.89, "Na": 0.88, "Pb": 1.79, "Cl": -0.59}, "mean_basin_volumes_Å3": {"Rb": 28.9, "Na": 9.0, "Pb": 16.4, "Cl": 35.8}}, "structure": {"cell": {"a": 6.946, "c": 6.886}, "sites": [["Rb", "1a", 0, 0, 0], ["Na", "1d", "1/3", "2/3", 0.5], ["Pb", "1f", "2/3", "1/3", 0.5], ["Cl", "6l", 0.3819, 0.0235, 0.7153]], "relaxed_in": "r²SCAN+rVV10", "starting_structure": "a calculated one from the Alexandria database"}, "ground_state": {"method": "r²SCAN+rVV10", "program": "our DFT code", "energy_above_hull_meV_per_atom": 54, "magnetic_order": "none"}, "notes_on_the_results": {"notes": ["The basins leave out 6% of the cell, where the density is under 0.001 electrons per bohr³."]}, "run_times": {"this_property": ["Our DFT code, r²SCAN+rVV10 single point with Bader charges (9 atoms, 150 k-points): 14 s on 4 vCPUs (Intel Xeon)."]}}